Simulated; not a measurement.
{"formula": "ErFe6Ge6", "space_group": "P6/mmm", "property": "orbital make-up of the electronic states", "method": {"name": "r²SCAN, with Löwdin's projections of the states", "program": "our DFT code", "known_error": "In our tests on 61 crystals, our DFT code and VASP agreed within 0.05 eV on a centre and 1 point on a share nine times in ten, but another choice of orbitals often changes a share by 10 to 60% of itself, and typically moves a centre by 0.1 eV, or by 0.3 for an early metal's d and 0.7 for a metal's p."}, "notes": ["Our DFT code projects the states on free atoms' orbitals, made orthogonal by Löwdin's method, and our own script averages over energy, so counts and shares are approximate.", "A shell's centre is the mean energy of the middle 80% of its filled states, over all its element's atoms, and its marks are the means around their 10% and 90% points. Its count includes its share of the bonds, so a formally empty shell has one too.", "Energies are from the Fermi level, and states are counted down to −12 eV, or −17 for Er 5d, Ge 4s and Ge 4p. A shell may have gaps between its marks, so its centre is a mean and needn't be a level. Weight in a distant band can pull a mark far out, and the centre too.", "Densities of states are of both spins, and are converged to about 5%, except beside narrow peaks and in dips. Those at the Fermi level are averaged over about 0.1 eV, so beside a steep edge they take in its tail.", "The rest of the states lies in shells that aren't named, such as most elements' outer s, or in no orbital, as between the atoms. Most metals' empty p shells aren't projected on, so their neighbours' counts and shares take in part of that weight.", "The d shell of Er is wide enough to take in part of the neighbours' states, so its weight in the filled states and at the Fermi level can be too high.", "The remaining notes are on the crystal's structure and ground state.", "Er is calculated as trivalent, with its 4f electrons held in the core, so their moment and levels are left out. Its PAW file is pslibrary's, regenerated with an added f projector that was set by agreement with VASP.", "r²SCAN can give a metal moments that are too large, or that the real one lacks, and can choose the wrong order."], "values": {"filled_shells": {"Er 5d": {"electrons_per_atom": 2.6, "centre_eV": -3.55, "lower_mark_eV": -9.4, "upper_mark_eV": -0.7}, "Fe 3d": {"electrons_per_atom": 6.8, "centre_eV": -2.94, "lower_mark_eV": -5.0, "upper_mark_eV": -1.1}, "Ge 4s": {"electrons_per_atom": 1.4, "centre_eV": -9.37, "lower_mark_eV": -12.0, "upper_mark_eV": -4.3}, "Ge 4p": {"electrons_per_atom": 3.0, "centre_eV": -4.1, "lower_mark_eV": -8.2, "upper_mark_eV": -1.3}}, "states_at_the_fermi_level_per_eV_per_atom": 0.4, "mean_states_per_eV_per_atom_in_ranges_from_the_fermi_level": {"−1.5 to 0 eV": 0.51, "−0.3 to 0 eV": 0.3, "0 to 0.3 eV": 0.43, "0 to 1.5 eV": 0.75}, "shares_at_the_fermi_level_percent": {"Fe 3d": 61, "Ge 4p": 18, "Er 5d": 12, "Ge 4s": 4, "the rest": 5}, "states_at_the_fermi_level_per_eV_per_atom_of_its_element": {"Er 5d": 0.6, "Fe 3d": 0.52, "Ge 4s": 0.035, "Ge 4p": 0.16}}, "structure": {"cell": {"a": 5.111, "c": 8.145}, "sites": [["Er", "1a", 0, 0, 0], ["Fe", "6i", 0.5, 0, 0.25], ["Ge", "2c", "1/3", "2/3", 0], ["Ge", "2d", "1/3", "2/3", 0.5], ["Ge", "2e", 0, 0, 0.3454]], "relaxed_in": "r²SCAN", "starting_structure": "a calculated one from the Materials Project"}, "ground_state": {"method": "r²SCAN", "program": "our DFT code", "energy_above_hull_meV_per_atom": 0, "magnetic_order_without_4f_moments": "antiferromagnetic"}, "notes_on_the_results": {"notes": ["Within 1.5 eV of the Fermi level the density of states, per eV and atom and averaged over about 0.1 eV, is highest (1.32) at +1.10 eV. Within 1.5 eV of the Fermi level it is lowest (0.28) at −0.15 eV."]}, "run_times": {"this_property": ["Our DFT code, r²SCAN single point with density of states (13 atoms, 320 k-points, 1,800-point k-mesh for the density of states, spin-polarised): 88 s on 16 vCPUs (AMD EPYC)."]}}